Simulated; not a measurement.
{"material": "Si₀.₁₅₆₂₅Ge₀.₈₄₃₇₅/Si₀.₂₈₁₂₅Ge₀.₇₁₈₇₅ on Ge(001)", "family": "junctions of silicon, germanium and tin", "design": {"substrate": "Ge", "face": "001", "first": "Si0.15625Ge0.84375", "second": "Si0.28125Ge0.71875"}, "junction": "Si₀.₁₅₆₂₅Ge₀.₈₄₃₇₅/Si₀.₂₈₁₂₅Ge₀.₇₁₈₇₅ on Ge(001)", "substrate": "Ge", "face": "001", "method": "VASP. Each layer is strained to the substrate's lattice and relaxed in r²SCAN+rVV10. Its band edges are HSE06's, plus the shift that spin–orbit coupling gives the valence edge in r²SCAN. A superlattice of the two, relaxed in r²SCAN, lines them up. An alloy's conduction edge is the centre of its lowest unfolded valley. Its valence edge comes from the centre of its cell's three top levels, split again by the standard three-band formula, with its parents' calculated splitting under this strain and the cell's own strength of spin–orbit coupling.", "check_against_measurements": {"summary": "Against 19 measured junctions on (001), the barrier for holes missed by 0.10 eV on average, which passed narrowly. Most were measured by only one laboratory each, 17 have pure silicon as one side, and only three differ in tin, by up to 10%. The four barriers for electrons all join silicon to alloys with at most 35% germanium, so those in germanium-rich or tin alloys are unchecked, as are junctions of germanium with its tin alloys, the (110) face and the gaps.", "properties": {"barrier for holes": {"bar": "met", "least_change_taken_as_resolved": "0.2 eV"}, "barrier for electrons": {"bar": "missed, with only four measured junctions against the six needed, though those were 0.05 eV off on average", "least_change_taken_as_resolved": "0.2 eV"}}}, "limits": "The atoms are at rest and the interfaces abrupt. Each layer is taken as coherent and uniform, whether or not it could be grown so. This method's gaps are mostly too small, by up to about 0.3 eV in cubic III–V compounds, 0.5 in cubic II–VI ones and 0.9 in ZnO, so it can close a narrow gap that is really open. Against the centre of the top levels in cells of 256 atoms, in r²SCAN without spin–orbit coupling, an alloy's valence edge was mostly within 0.04 eV, but up to 0.12 too low in alloys of very unlike anions, whose highest, partly localised level lay up to 0.18 above it. The small cell also mixes the valleys, so the conduction edge can lie 0.3 eV above the cell's lowest level, and is then uncertain by about 0.1.", "definition": "A barrier is the step in energy that a carrier meets in passing from the first layer into the second, as the mean of the superlattice's two interfaces. For electrons it is the second layer's conduction edge less the first's, and for holes the first layer's valence edge less the second's.", "barriers_eV": {"HSE06": {"electrons": -0.141, "holes": 0.052}, "HSE06 with spin–orbit coupling": {"electrons": -0.141, "holes": 0.072}}, "alignment_as_calculated": "of type II, with electrons in the second layer and holes in the first, whose edges lie 0.70 eV apart, though its smaller barrier is near enough to zero for the method's error to change the type", "first_layer": {"material": "Si0.15625Ge0.84375", "cell": "one special quasirandom structure of 32 atoms", "unstrained_a_by_Vegards_law_A": 5.616, "mean_strain_in_plane_percent": 0.61, "strain_along_growth_axis_percent": -0.6, "mean_tensile_stress_in_plane_GPa": 1.0, "mean_bond_lengths_A": {"Ge–Ge": 2.449, "Si–Ge": 2.409, "Si–Si": 2.371}, "band_gap_eV": {"HSE06": 0.906, "HSE06 with spin–orbit coupling": 0.844}, "HSE06_valleys_above_conduction_edge_eV": {"L": [0.0, 0.01, 0.0, 0.01], "Δ": [0.13, 0.13, 0.0], "X": [0.24, 0.26, 0.14], "Γ": [0.35]}, "splitting_of_top_two_valence_bands_from_its_parents_under_this_strain_eV": 0.058, "small_cells_own_highest_level_above_the_valence_edge_eV": 0.003, "structure_before_relaxing": {"cell_A": [[7.99, 0.0, 0.0], [0.0, 7.99, 0.0], [0.0, 0.0, 11.168]], "symbols": ["Si", "Ge", "Ge", "Ge", "Si", "Ge", "Ge", "Ge", "Ge", "Ge", "Ge", "Ge", "Si", "Ge", "Ge", "Ge", "Ge", "Ge", "Si", "Si", "Ge", "Ge", "Ge", "Ge", "Ge", "Ge", "Ge", "Ge", "Ge", "Ge", "Ge", "Ge"], "positions_A": [[0.0, 0.0, 0.698], [1.998, 0.0, 2.094], [1.998, 1.998, 3.49], [0.0, 1.998, 4.886], [0.0, 0.0, 6.282], [1.998, 0.0, 7.678], [1.998, 1.998, 9.074], [0.0, 1.998, 10.47], [0.0, 3.995, 0.698], [1.998, 3.995, 2.094], [1.998, 5.993, 3.49], [0.0, 5.993, 4.886], [0.0, 3.995, 6.282], [1.998, 3.995, 7.678], [1.998, 5.993, 9.074], [0.0, 5.993, 10.47], [3.995, 0.0, 0.698], [5.993, 0.0, 2.094], [5.993, 1.998, 3.49], [3.995, 1.998, 4.886], [3.995, 0.0, 6.282], [5.993, 0.0, 7.678], [5.993, 1.998, 9.074], [3.995, 1.998, 10.47], [3.995, 3.995, 0.698], [5.993, 3.995, 2.094], [5.993, 5.993, 3.49], [3.995, 5.993, 4.886], [3.995, 3.995, 6.282], [5.993, 3.995, 7.678], [5.993, 5.993, 9.074], [3.995, 5.993, 10.47]]}, "structure_after_relaxing": {"cell_A": [[7.99, 0.0, 0.0], [0.0, 7.99, 0.0], [0.0, 0.0, 11.165]], "symbols": ["Si", "Ge", "Ge", "Ge", "Si", "Ge", "Ge", "Ge", "Ge", "Ge", "Ge", "Ge", "Si", "Ge", "Ge", "Ge", "Ge", "Ge", "Si", "Si", "Ge", "Ge", "Ge", "Ge", "Ge", "Ge", "Ge", "Ge", "Ge", "Ge", "Ge", "Ge"], "positions_A": [[-0.005, 0.009, 0.712], [1.97, 0.006, 2.082], [2.013, 1.993, 3.518], [-0.028, 1.998, 4.908], [-0.004, 0.005, 6.274], [1.973, 0.009, 7.64], [1.983, 1.993, 9.065], [-0.0, 1.969, 10.492], [-0.005, 3.986, 0.712], [1.997, 3.99, 2.106], [1.984, 5.998, 3.495], [-0.001, 5.993, 4.932], [-0.004, 3.99, 6.275], [1.969, 3.986, 7.647], [1.987, 5.997, 9.059], [-0.005, 6.021, 10.498], [4.0, 0.004, 0.703], [6.02, 0.032, 2.107], [5.979, 1.993, 3.517], [4.022, 1.993, 4.856], [4.001, 0.032, 6.251], [6.018, 0.004, 7.647], [6.007, 1.993, 9.065], [3.995, 1.997, 10.453], [3.999, 3.991, 0.703], [5.992, 3.963, 2.129], [6.006, 5.997, 3.495], [3.996, 5.997, 4.877], [4.0, 3.963, 6.251], [6.022, 3.991, 7.654], [6.003, 5.997, 9.059], [3.999, 5.993, 10.459]]}}, "second_layer": {"material": "Si0.28125Ge0.71875", "cell": "one special quasirandom structure of 32 atoms", "unstrained_a_by_Vegards_law_A": 5.589, "mean_strain_in_plane_percent": 1.09, "strain_along_growth_axis_percent": -1.0, "mean_tensile_stress_in_plane_GPa": 1.8, "mean_bond_lengths_A": {"Ge–Ge": 2.452, "Si–Ge": 2.412, "Si–Si": 2.377}, "band_gap_eV": {"HSE06": 0.817, "HSE06 with spin–orbit coupling": 0.774}, "HSE06_valleys_above_conduction_edge_eV": {"Δ": [0.22, 0.21, 0.0], "X": [0.35, 0.33, 0.11], "L": [0.2, 0.21, 0.18, 0.19], "Γ": [0.74]}, "splitting_of_top_two_valence_bands_from_its_parents_under_this_strain_eV": 0.111, "small_cells_own_highest_level_above_the_valence_edge_eV": 0.004, "structure_before_relaxing": {"cell_A": [[7.99, 0.0, 0.0], [0.0, 7.99, 0.0], [0.0, 0.0, 11.065]], "symbols": ["Si", "Si", "Si", "Ge", "Ge", "Si", "Ge", "Ge", "Ge", "Ge", "Ge", "Si", "Ge", "Ge", "Ge", "Si", "Ge", "Si", "Ge", "Ge", "Ge", "Ge", "Ge", "Ge", "Si", "Ge", "Ge", "Ge", "Ge", "Ge", "Ge", "Si"], "positions_A": [[0.0, 0.0, 0.692], [1.998, 0.0, 2.075], [1.998, 1.998, 3.458], [0.0, 1.998, 4.841], [0.0, 0.0, 6.224], [1.998, 0.0, 7.607], [1.998, 1.998, 8.99], [0.0, 1.998, 10.373], [0.0, 3.995, 0.692], [1.998, 3.995, 2.075], [1.998, 5.993, 3.458], [0.0, 5.993, 4.841], [0.0, 3.995, 6.224], [1.998, 3.995, 7.607], [1.998, 5.993, 8.99], [0.0, 5.993, 10.373], [3.995, 0.0, 0.692], [5.993, 0.0, 2.075], [5.993, 1.998, 3.458], [3.995, 1.998, 4.841], [3.995, 0.0, 6.224], [5.993, 0.0, 7.607], [5.993, 1.998, 8.99], [3.995, 1.998, 10.373], [3.995, 3.995, 0.692], [5.993, 3.995, 2.075], [5.993, 5.993, 3.458], [3.995, 5.993, 4.841], [3.995, 3.995, 6.224], [5.993, 3.995, 7.607], [5.993, 5.993, 8.99], [3.995, 5.993, 10.373]]}, "structure_after_relaxing": {"cell_A": [[7.99, 0.0, 0.0], [0.0, 7.99, 0.0], [0.0, 0.0, 11.066]], "symbols": ["Si", "Si", "Si", "Ge", "Ge", "Si", "Ge", "Ge", "Ge", "Ge", "Ge", "Si", "Ge", "Ge", "Ge", "Si", "Ge", "Si", "Ge", "Ge", "Ge", "Ge", "Ge", "Ge", "Si", "Ge", "Ge", "Ge", "Ge", "Ge", "Ge", "Si"], "positions_A": [[0.003, -0.022, 0.719], [1.969, 0.013, 2.069], [1.996, 1.97, 3.413], [0.03, 1.988, 4.807], [0.031, -0.029, 6.226], [1.997, -0.013, 7.621], [1.993, 1.968, 8.979], [0.004, 1.96, 10.401], [0.01, 4.018, 0.669], [2.02, 3.979, 2.069], [1.97, 6.019, 3.446], [0.005, 6.0, 4.829], [0.005, 4.022, 6.189], [1.988, 4.009, 7.619], [1.998, 6.024, 9.033], [0.008, 6.029, 10.409], [3.992, -0.027, 0.725], [6.021, -0.011, 2.049], [5.993, 1.967, 3.418], [3.964, 1.979, 4.807], [3.964, -0.002, 6.249], [5.993, -0.009, 7.616], [5.997, 1.994, 9.002], [3.99, 2.014, 10.4], [3.986, 4.022, 0.677], [5.971, 4.008, 2.046], [6.021, 6.026, 3.452], [3.99, 6.009, 4.829], [3.99, 3.995, 6.211], [6.002, 4.005, 7.613], [5.993, 5.997, 9.056], [3.986, 5.98, 10.409]]}}, "superlattice_before_relaxing": {"cell_A": [[7.99, 0.0, 0.0], [0.0, 7.99, 0.0], [0.0, 0.0, 33.346]], "symbols": ["Si", "Ge", "Ge", "Ge", "Si", "Ge", "Ge", "Ge", "Ge", "Ge", "Ge", "Ge", "Si", "Ge", "Ge", "Ge", "Ge", "Ge", "Si", "Si", "Ge", "Ge", "Ge", "Ge", "Ge", "Ge", "Ge", "Ge", "Ge", "Ge", "Ge", "Ge", "Si", "Ge", "Ge", "Ge", "Ge", "Ge", "Ge", "Ge", "Ge", "Ge", "Si", "Si", "Ge", "Ge", "Ge", "Ge", "Si", "Si", "Si", "Ge", "Ge", "Si", "Ge", "Ge", "Ge", "Ge", "Ge", "Si", "Ge", "Ge", "Ge", "Si", "Ge", "Si", "Ge", "Ge", "Ge", "Ge", "Ge", "Ge", "Si", "Ge", "Ge", "Ge", "Ge", "Ge", "Ge", "Si", "Si", "Si", "Si", "Ge", "Ge", "Ge", "Ge", "Si", "Ge", "Si", "Ge", "Ge", "Si", "Ge", "Ge", "Ge"], "positions_A": [[7.985, 0.009, 0.712], [1.97, 0.006, 2.082], [2.013, 1.993, 3.518], [7.963, 1.998, 4.908], [7.986, 0.005, 6.274], [1.973, 0.009, 7.64], [1.983, 1.993, 9.065], [7.99, 1.969, 10.492], [7.985, 3.986, 0.712], [1.997, 3.99, 2.106], [1.984, 5.998, 3.495], [7.989, 5.993, 4.932], [7.986, 3.99, 6.275], [1.969, 3.986, 7.647], [1.987, 5.997, 9.059], [7.986, 6.021, 10.498], [4.0, 0.004, 0.703], [6.02, 0.032, 2.107], [5.979, 1.993, 3.517], [4.022, 1.993, 4.856], [4.001, 0.032, 6.251], [6.018, 0.004, 7.647], [6.007, 1.993, 9.065], [3.995, 1.997, 10.453], [3.999, 3.991, 0.703], [5.992, 3.963, 2.129], [6.006, 5.997, 3.495], [3.996, 5.997, 4.877], [4.0, 3.963, 6.251], [6.022, 3.991, 7.654], [6.003, 5.997, 9.059], [3.999, 5.993, 10.459], [7.985, 0.009, 11.877], [1.97, 0.006, 13.247], [2.013, 1.993, 14.683], [7.963, 1.998, 16.073], [7.985, 3.986, 11.876], [1.997, 3.99, 13.271], [1.984, 5.998, 14.659], [7.989, 5.993, 16.097], [4.0, 0.004, 11.868], [6.02, 0.032, 13.271], [5.979, 1.993, 14.682], [4.022, 1.993, 16.021], [3.999, 3.991, 11.868], [5.992, 3.963, 13.294], [6.006, 5.997, 14.66], [3.996, 5.997, 16.042], [0.003, 7.968, 17.466], [1.969, 0.013, 18.816], [1.996, 1.97, 20.161], [0.03, 1.988, 21.555], [0.031, 7.961, 22.973], [1.997, 7.978, 24.368], [1.993, 1.968, 25.726], [0.004, 1.96, 27.149], [0.01, 4.018, 17.417], [2.02, 3.979, 18.816], [1.97, 6.019, 20.193], [0.005, 6.0, 21.576], [0.005, 4.022, 22.936], [1.988, 4.009, 24.366], [1.998, 6.024, 25.78], [0.008, 6.029, 27.156], [3.992, 7.964, 17.473], [6.021, 7.98, 18.796], [5.993, 1.967, 20.165], [3.964, 1.979, 21.554], [3.964, 7.988, 22.996], [5.993, 7.981, 24.363], [5.997, 1.994, 25.749], [3.99, 2.014, 27.148], [3.986, 4.022, 17.424], [5.971, 4.008, 18.794], [6.021, 6.026, 20.2], [3.99, 6.009, 21.576], [3.99, 3.995, 22.958], [6.002, 4.005, 24.36], [5.993, 5.997, 25.804], [3.986, 5.98, 27.156], [0.003, 7.968, 28.533], [1.969, 0.013, 29.882], [1.996, 1.97, 31.227], [0.03, 1.988, 32.621], [0.01, 4.018, 28.483], [2.02, 3.979, 29.882], [1.97, 6.019, 31.259], [0.005, 6.0, 32.642], [3.992, 7.964, 28.539], [6.021, 7.98, 29.862], [5.993, 1.967, 31.231], [3.964, 1.979, 32.621], [3.986, 4.022, 28.49], [5.971, 4.008, 29.86], [6.021, 6.026, 31.266], [3.99, 6.009, 32.642]]}, "superlattice_after_relaxing": {"cell_A": [[7.99, 0.0, 0.0], [0.0, 7.99, 0.0], [0.0, 0.0, 33.346]], "symbols": ["Si", "Ge", "Ge", "Ge", "Si", "Ge", "Ge", "Ge", "Ge", "Ge", "Ge", "Ge", "Si", "Ge", "Ge", "Ge", "Ge", "Ge", "Si", "Si", "Ge", "Ge", "Ge", "Ge", "Ge", "Ge", "Ge", "Ge", "Ge", "Ge", "Ge", "Ge", "Si", "Ge", "Ge", "Ge", "Ge", "Ge", "Ge", "Ge", "Ge", "Ge", "Si", "Si", "Ge", "Ge", "Ge", "Ge", "Si", "Si", "Si", "Ge", "Ge", "Si", "Ge", "Ge", "Ge", "Ge", "Ge", "Si", "Ge", "Ge", "Ge", "Si", "Ge", "Si", "Ge", "Ge", "Ge", "Ge", "Ge", "Ge", "Si", "Ge", "Ge", "Ge", "Ge", "Ge", "Ge", "Si", "Si", "Si", "Si", "Ge", "Ge", "Ge", "Ge", "Si", "Ge", "Si", "Ge", "Ge", "Si", "Ge", "Ge", "Ge"], "positions_A": [[7.988, -0.007, 0.678], [1.96, 0.005, 2.076], [2.006, 1.996, 3.505], [7.963, 2.0, 4.903], [7.986, 0.004, 6.264], [1.974, 0.009, 7.632], [1.982, 1.994, 9.061], [7.99, 1.969, 10.496], [7.988, 4.002, 0.668], [1.992, 3.99, 2.085], [1.982, 5.994, 3.483], [7.987, 5.99, 4.92], [7.986, 3.991, 6.268], [1.969, 3.987, 7.64], [1.987, 5.997, 9.054], [7.986, 6.021, 10.501], [3.996, 0.013, 0.717], [6.03, 0.038, 2.093], [5.987, 1.996, 3.505], [4.022, 1.995, 4.839], [4.002, 0.032, 6.238], [6.018, 0.005, 7.64], [6.008, 1.994, 9.062], [3.996, 2.001, 10.449], [3.996, 3.98, 0.683], [5.998, 3.956, 2.101], [6.008, 5.993, 3.472], [3.998, 5.996, 4.861], [4.002, 3.963, 6.241], [6.024, 3.991, 7.648], [6.003, 5.997, 9.055], [3.999, 5.99, 10.453], [7.985, 0.008, 11.887], [1.983, 0.007, 13.244], [2.025, 1.987, 14.69], [7.96, 1.961, 16.049], [7.984, 3.987, 11.887], [1.999, 3.991, 13.283], [1.995, 6.007, 14.666], [7.995, 6.031, 16.088], [4.0, 0.003, 11.854], [6.007, 0.03, 13.271], [5.967, 1.986, 14.686], [4.024, 2.007, 16.055], [4.0, 3.993, 11.873], [5.99, 3.967, 13.309], [5.995, 6.006, 14.677], [3.99, 5.981, 16.08], [-0.001, 8.005, 17.474], [1.972, 0.036, 18.808], [1.998, 1.97, 20.174], [0.032, 1.988, 21.564], [0.033, 7.955, 22.973], [1.996, 7.974, 24.374], [1.992, 1.967, 25.73], [0.006, 1.959, 27.157], [-0.002, 3.982, 17.429], [2.028, 3.956, 18.801], [1.975, 6.019, 20.164], [0.008, 6.0, 21.559], [0.006, 4.028, 22.935], [1.988, 4.012, 24.37], [1.998, 6.024, 25.789], [0.009, 6.029, 27.162], [3.997, 8.024, 17.462], [6.019, 7.994, 18.797], [5.992, 1.964, 20.184], [3.962, 1.977, 21.567], [3.961, 7.983, 23.001], [5.992, 7.976, 24.367], [5.997, 1.995, 25.755], [3.988, 2.015, 27.159], [3.999, 3.963, 17.405], [5.964, 3.992, 18.801], [6.015, 6.027, 20.188], [3.986, 6.009, 21.57], [3.989, 3.998, 22.962], [6.002, 4.009, 24.363], [5.992, 5.996, 25.813], [3.985, 5.978, 27.165], [0.005, 7.964, 28.54], [1.967, 0.008, 29.893], [1.993, 1.964, 31.231], [0.026, 1.966, 32.625], [0.013, 4.021, 28.49], [2.016, 3.985, 29.905], [1.965, 6.027, 31.295], [-0.007, 6.022, 32.688], [3.99, 7.959, 28.549], [6.023, 7.976, 29.866], [5.997, 1.967, 31.224], [3.968, 1.979, 32.609], [3.983, 4.026, 28.506], [5.976, 4.012, 29.864], [6.027, 6.026, 31.277], [4.003, 6.009, 32.662]]}, "run_times": ["r²SCAN+rVV10 relaxation of a strained layer in VASP, 2 runs (32 atoms): 1,433 to 1,591 s each on 16 vCPUs (AMD EPYC, Intel Xeon).", "r²SCAN and HSE06 levels of a strained layer in VASP, 2 runs (32 atoms): 1,991 to 3,669 s each on 16 vCPUs (AMD EPYC).", "r²SCAN levels of a strained layer, without and with spin–orbit coupling, in VASP, 2 runs (32 atoms): 565 to 1,397 s each on 16 vCPUs (AMD EPYC).", "r²SCAN relaxation of the superlattice in VASP (96 atoms): 1,976 s on 60 vCPUs (AMD EPYC)."]}